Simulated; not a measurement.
{"formula": "Pd3Au2Ga", "space_group": "Cmmm", "property": "Mössbauer parameters", "of": {"nucleus": "197Au"}, "method": {"name": "r²SCAN", "program": "dft", "known_error": "Those of linear gold(I) were 11 to 38% too small, and those of square-planar gold(III) up to 1.9 mm/s off, most of all where the measured one is near zero."}, "notes": ["Spin–orbit coupling is left out, which can move the gradients at and beside Au. In our tests it moved some heavy elements' by next to nothing, and Bi's in Bi₂Se₃ by over half."], "caution": "Some of these results are doubtful; see the notes after them.", "values": {"sites": {"Au1": {"isomer_shift_mm_per_s": null, "quadrupole_splitting_mm_per_s": -0.7, "Vzz_1e21_V_per_m2": -6.37, "asymmetry": 0.49, "Vzz_axis": "along a"}, "Au2": {"isomer_shift_mm_per_s": null, "quadrupole_splitting_mm_per_s": -0.43, "Vzz_1e21_V_per_m2": -3.91, "asymmetry": 0.4, "Vzz_axis": "along c"}, "Au3": {"isomer_shift_mm_per_s": null, "quadrupole_splitting_mm_per_s": -0.33, "Vzz_1e21_V_per_m2": -3.12, "asymmetry": 0, "Vzz_axis": "along b"}}}, "structure": {"cell": {"a": 4.195, "b": 12.59, "c": 7.102}, "sites": [["Pd", "4k", 0, 0, 0.2585], ["Pd", "8n", 0, 0.3254, 0.2782], ["Au", "2b", 0.5, 0, 0], ["Au", "2c", 0.5, 0, 0.5], ["Au", "4i", 0, 0.1673, 0], ["Ga", "4j", 0, 0.1578, 0.5]], "relaxed_in": "r²SCAN", "starting_structure": "a calculated one from the Alexandria database"}, "ground_state": {"method": "r²SCAN", "program": "dft", "energy_above_hull_meV_per_atom": 14, "magnetic_order": "none"}, "notes_on_the_results": {"notes": ["The parameters are for atoms at rest. Velocities are for the γ ray of 77.3 keV. The splitting has the sign of eQVzz, for the ground level's tabulated quadrupole moment Q of +547 mb (Stone, IAEA, INDC(NDS)-0833, 2021). A site's number counts its element's sites in the structure's order.", "At Au1 the isomer shift comes out as +0.43 mm/s.", "At Au2 the isomer shift comes out as +1.25 mm/s.", "At Au3 the isomer shift comes out as +0.32 mm/s.", "At Au3, a coarser mesh of k-points changes the quadrupole splitting by 0.04 mm/s.", "By Löwdin's projections in the DFT code, Au1's d orbitals hold 9.77 electrons, and dxy + dx²−y² − (dxz + dyz)/2 − dz² is +0.02, with z along the axis of Vzz; Au2's d orbitals hold 9.67 electrons, and dxy + dx²−y² − (dxz + dyz)/2 − dz² is −0.05, with z along the axis of Vzz; Au3's d orbitals hold 9.75 electrons, and dxy + dx²−y² − (dxz + dyz)/2 − dz² is 0.00, with z along the axis of Vzz. These counts move charge from anions to cations, so they compare only between sites with like neighbours, and to about 0.03 electron. A positive imbalance makes Vzz more positive, but uneven p orbitals, which aren't counted, often outweigh it.", "The isomer shift is against a source in Pt, from the density at the nucleus by a straight line that is fitted to the measured shifts of 12 sites. It misses those by nearly a fifth of their range, so the shift isn't given as a value."]}, "run_times": {"this_property": ["r²SCAN single point with electric field gradients (12 atoms, 1,050 k-points): 1.9 min on 4 vCPUs (Intel Xeon).", "r²SCAN single point with electric field gradients on a coarser k-mesh as a check (12 atoms, 480 k-points): 29 s on 4 vCPUs (Intel Xeon).", "r²SCAN single point (12 atoms, 480 k-points): 77 s on 4 vCPUs (AMD EPYC).", "Together these used 15 vCPU-minutes."]}}